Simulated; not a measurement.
{"formula": "Pa2N2S", "space_group": "P-3m1", "property": "effective masses", "method": {"name": "r²SCAN without spin–orbit coupling or phonons, as the bare bands' conductivity masses, averaged over each edge's carriers at 300 K", "program": "The DFT code and BoltzTraP2 26.3.1", "known_error": "Our tests don't cover masses that fail their checks, or that are from a gap under 0.1 eV."}, "notes": ["Carrier masses, by BoltzTraP2 on the DFT code's bands in r²SCAN without spin–orbit coupling, whose gap is 0.08 eV. They are averaged over the carriers in all of a band edge's valleys at 300 K, with one relaxation time. Below, k is in the reciprocal axes of the conventional cell. The figures in these notes are only a guide, and aren't given as values.", "In reality an actinide's 5f bands are much changed by spin–orbit coupling and by correlation, which are left out, so the figures for any edge that is made of them are only a rough guide.", "The remaining notes are on the crystal's structure and ground state.", "Few compounds of Pa have been made, so a missing competing phase is likelier than usual.", "r²SCAN can choose the wrong magnetic order, or give one to a crystal that really has none."], "caution": "Some of these results are doubtful; see the notes after them.", "structure": {"cell": {"a": 3.851, "c": 6.684}, "sites": [["Pa", "2d", "1/3", "2/3", 0.2856], ["N", "2d", "1/3", "2/3", 0.6256], ["S", "1a", 0, 0, 0]], "relaxed_in": "r²SCAN", "starting_structure": "a calculated one from the Open Quantum Materials Database"}, "values": {"electron_mass_mₑ": null, "hole_mass_mₑ": null}, "ground_state": {"method": "r²SCAN", "program": "dft", "energy_above_hull_meV_per_atom": 0, "magnetic_order": "antiferromagnetic"}, "notes_on_the_results": {"notes": ["Electrons, whose edge lies at a point near k = (0.06, 0.06, 0.5): 4.97 mₑ in the ab plane and 0.72 along c, with a harmonic mean of 1.67. Their density-of-states mass, with all bands and valleys, is 5.44 mₑ. At the edge's own wavevector, the next band of its spin lies 0.40 eV higher. Among the states within 0.1 eV of the edge, that vertical distance falls to about 0.21 eV.", "Holes, whose edge lies at a point near k = (0.26, 0.26, 0.5): 2.55 mₑ in the ab plane and 1.19 along c, with a harmonic mean of 1.85. Their density-of-states mass, with all bands and valleys, is 5.32 mₑ. At the edge's own wavevector, the next band of its spin lies 2.49 eV lower. Among the states within 0.1 eV of the edge, that vertical distance falls to about 2.16 eV.", "With a gap under 0.1 eV the masses are unsure, since a slight error in the levels could close it, or change a light mass greatly.", "The remaining notes are on the crystal's structure and ground state.", "In r²SCAN, a gap as narrow as this crystal's is often half the real one, or less."]}, "run_times": {"this_property": ["r²SCAN single point with band energies, 2 runs (5 atoms, 576 k-points, spin-polarised): 33 s (bands at 2 k-points) and 37 s (bands at 76 k-points) on 4 vCPUs (Intel Xeon).", "r²SCAN single point with band energies, 4 runs (5 atoms, 576 k-points, spin-polarised): from 18 s to 33 s (both of those: bands at 320 k-points) on 16 vCPUs (Intel Xeon), summing to 97 s.", "BoltzTraP2, band interpolation and Boltzmann transport (5 atoms, 8 bands, 571 irreducible k-points): 9 s on 4 vCPUs (AMD EPYC).", "Together these used 31 vCPU-minutes."]}}